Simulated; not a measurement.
{"formula": "NiGa", "space_group": "Pm-3m", "property": "shifts of the vibrations at Γ with pressure", "method": {"name": "harmonic modes at Γ, from force constants by perturbation theory in r²SCAN, in cells with 2% less and more volume, with the shape and atoms relaxed", "program": "The DFT code, with our own scripts for the modes and their slopes", "known_error": "In our only test on a metal, Sb, the slope was nearly twice the measured one, while in 14 insulators without moments, half of 62 measured slopes, all under 10 cm⁻¹ per GPa, were met within 0.4."}, "notes": ["A Grüneisen parameter is −d ln ν/d ln V, and a slope is that times the frequency over the bulk modulus, both at zero pressure and 0 K.", "In our tests on 20 non-magnetic metals in r²SCAN, 1.5 times the k-points along each axis changed the highest line's Grüneisen parameter by 3% or less in 18, and by 10 and 14% in the other two.", "In our tests, two codes' Grüneisen parameters differed by up to 0.15 for lines above 170 cm⁻¹, and mostly by up to 0.4 for those from 90 to 150, and none under 90 was compared.", "The k-points can move a metal's low modes far: in our tests a denser mesh raised one by half in one metal, and made a large imaginary one real in another.", "The remaining notes are on the crystal's structure and ground state.", "A real form can lie above another if it is made at high pressure or temperature. DFT can also misrank two forms, as r²SCAN puts rutile above anatase, and hcp Co above bcc."], "caution": "Some of these results are doubtful; see the notes after them.", "structure": {"cell": {"a": 2.878}, "sites": [["Ni", "1a", 0, 0, 0], ["Ga", "1b", 0.5, 0.5, 0.5]], "relaxed_in": "r²SCAN", "starting_structure": "a measured one from the Crystallography Open Database"}, "values": {"highest_mode_slope_cm-1_per_GPa": 3.0, "highest_mode_gruneisen_parameter": 2.47, "least_gruneisen_parameter_of_modes_from_50_cm-1": 2.47, "modes": [{"frequency_cm-1": 214, "symmetry": "T1u", "allowed_in": "infrared", "gruneisen_parameter": 2.47, "slope_cm-1_per_GPa": 3.0, "kinetic_energy_and_motion": "Ni 54%, Ga 46%"}], "bulk_modulus_GPa": 177}, "ground_state": {"method": "r²SCAN", "program": "dft", "energy_above_hull_meV_per_atom": 41, "magnetic_order": "none"}, "notes_on_the_results": {"notes": ["If it's really a metal, free electrons largely hide the infrared lines.", "A separate calculation of its harmonic spectrum, by frozen waves, found no imaginary mode at its own wavevectors.", "The remaining notes are on the crystal's structure and ground state.", "The crystal lies 41 meV per atom above another structure of this formula, one built by analogy with a form of NiIn, in space group P6/mmm."]}, "run_times": {"this_property": ["r²SCAN relaxation in a fixed cell, 3 runs (2 atoms, 8,192 k-points, 1 step): 6 to 7 s each on 4 vCPUs (AMD EPYC), summing to 19 s.", "r²SCAN DFPT Γ-point phonons with their ground state, 3 runs (2 atoms, 8,788 k-points): 30 to 33 s each on 16 vCPUs (AMD EPYC), summing to 95 s.", "Together these used 27 vCPU-minutes."]}}